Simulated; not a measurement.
{"formula": "La4ZnSi3", "space_group": "Pmm2", "property": "Bader charges", "method": {"name": "r²SCAN, with Bader's analysis of the density", "program": "our DFT code", "known_error": "In our tests on over 100 crystals, our DFT code's and VASP's mean charges of an element differed by 0.01 e in the median, and by about 0.3 e at most, in perchlorates, where our DFT code's match a calculation with all the electrons."}, "notes": ["Sites are numbered by element in the order of the structure's list, and are given only where an element's atoms differ by 0.05 e or more.", "A Bader charge is not an oxidation state: in a salt it's usually smaller, and in an alloy it also counts how the atoms share the space.", "Our own script averages the atoms' charges, and gives any maximum of the density on a bond between two like atoms of a non-metal or metalloid to those atoms.", "Electrons between the atoms, as in an electride, count as an atom's unless the density has a maximum there.", "The remaining notes are on the crystal's structure and ground state.", "r²SCAN can give a metal moments that are too large, or that the real one lacks, and can choose the wrong order."], "caution": "The crystal's structure or ground state is in some doubt; see the notes after the results.", "structure": {"cell": {"a": 4.088, "b": 4.508, "c": 11.492}, "sites": [["La", "1a", 0, 0, 0], ["La", "1b", 0, 0.5, 0.4945], ["La", "1c", 0.5, 0, 0.2822], ["La", "1d", 0.5, 0.5, 0.7835], ["Zn", "1a", 0, 0, 0.7007], ["Si", "1b", 0, 0.5, 0.2056], ["Si", "1c", 0.5, 0, 0.5717], ["Si", "1d", 0.5, 0.5, 0.0766]], "relaxed_in": "r²SCAN", "starting_structure": "a calculated one from the Alexandria database"}, "values": {"mean_charges_e": {"La": 1.2, "Zn": -0.9, "Si": -1.3}, "charges_of_unlike_sites_e": {"La1": 1.19, "La2": 1.26, "La3": 1.22, "La4": 1.14, "Si1": -1.21, "Si2": -1.48, "Si3": -1.2}, "mean_basin_volumes_Å3": {"La": 26.3, "Zn": 24.2, "Si": 27.5}}, "ground_state": {"method": "r²SCAN", "program": "our DFT code", "energy_above_hull_meV_per_atom": 34, "magnetic_order": "antiferromagnetic", "kind_of_order_is_decided_in_this_method": false}, "notes_on_the_results": {"notes": ["The remaining notes are on the crystal's structure and ground state.", "The magnetic order is undecided, since the lowest states are too close to rank with confidence."]}, "run_times": {"this_property": ["Our DFT code, r²SCAN single point with Bader charges (16 atoms, 252 k-points, spin-polarised): 79 s on 16 vCPUs (AMD EPYC)."]}}